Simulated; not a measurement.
{"formula": "ErHg3", "space_group": "P6_3/mmc", "property": "orbital make-up of the electronic states", "method": {"name": "r²SCAN, with Löwdin's projections of the states", "program": "our DFT code", "known_error": "In our tests on 61 crystals, our DFT code and VASP agreed within 0.05 eV on a centre and 1 point on a share nine times in ten, but another choice of orbitals often changes a share by 10 to 60% of itself, and typically moves a centre by 0.1 eV, or by 0.3 for an early metal's d and 0.7 for a metal's p."}, "notes": ["Our DFT code projects the states on free atoms' orbitals, made orthogonal by Löwdin's method, and our own script averages over energy, so counts and shares are approximate.", "A shell's centre is the mean energy of the middle 80% of its filled states, over all its element's atoms, and its marks are the means around their 10% and 90% points. Its count includes its share of the bonds, so a formally empty shell has one too.", "Energies are from the Fermi level, and states are counted down to −17 eV. A shell may have gaps between its marks, so its centre is a mean and needn't be a level. Weight in a distant band can pull a mark far out, and the centre too.", "Densities of states are of both spins, and are converged to about 5%, except beside narrow peaks and in dips. Those at the Fermi level are averaged over about 0.1 eV, so beside a steep edge they take in its tail.", "The d shell of Er is wide enough to take in part of the neighbours' states, so its weight in the filled states and at the Fermi level can be too high.", "These states are calculated without spin–orbit coupling, which would split Hg 5d.", "The remaining notes are on the crystal's structure and ground state.", "Er is calculated as trivalent, with its 4f electrons held in the core, so their moment and levels are left out. Its PAW file is pslibrary's, regenerated with an added f projector that was set by agreement with VASP.", "The ground state's values with spin–orbit coupling are our DFT code's without it, plus the changes that VASP finds in r²SCAN, since our DFT code can't add it with our PAW files that hold 4f electrons in the core."], "caution": "Some of these results are doubtful; see the notes after them.", "structure": {"cell": {"a": 6.55, "c": 4.917}, "sites": [["Er", "2c", "1/3", "2/3", 0.25], ["Hg", "6h", 0.8331, 0.6662, 0.25]], "relaxed_in": "r²SCAN", "starting_structure": "a calculated one from the Materials Project"}, "values": {"filled_shells": {"Er 5d": {"electrons_per_atom": 2.7, "centre_eV": -2.56, "lower_mark_eV": -7.7, "upper_mark_eV": -0.2}, "Hg 5d": {"electrons_per_atom": 9.9, "centre_eV": -7.78, "lower_mark_eV": -8.6, "upper_mark_eV": -6.9}}, "states_at_the_fermi_level_per_eV_per_atom": 0.44, "mean_states_per_eV_per_atom_in_ranges_from_the_fermi_level": {"−1.5 to 0 eV": 0.43, "−0.3 to 0 eV": 0.48, "0 to 0.3 eV": 0.45, "0 to 1.5 eV": 0.46}, "shares_at_the_fermi_level_percent": {"Er 5d": 56, "Hg 5d": 3, "the rest": 40}, "states_at_the_fermi_level_per_eV_per_atom_of_its_element": {"Er 5d": 0.98, "Hg 5d": 0.02}}, "ground_state": {"method": "r²SCAN", "program": "our DFT code", "energy_above_hull_meV_per_atom": 0, "magnetic_order_without_4f_moments": "none"}, "notes_on_the_results": {"notes": ["Within 1.5 eV of the Fermi level the density of states, per eV and atom and averaged over about 0.1 eV, is highest (0.58) at +0.35 eV. Within 1.5 eV of the Fermi level it is lowest (0.25) at the lower end of that range.", "The rest of the states lies in shells that aren't named, such as most elements' outer s, or in no orbital, as between the atoms. At the Fermi level it is so large that the named shells are a poor description. Most metals' empty p shells aren't projected on, so their neighbours' counts and shares take in part of that weight.", "The remaining notes are on the crystal's structure and ground state.", "Learned potentials relaxed some other structures of this formula and put them higher, and DFT didn't calculate them, so one may still be lower."]}, "run_times": {"this_property": ["Our DFT code, r²SCAN single point with density of states (8 atoms, 252 k-points, 2,016-point k-mesh for the density of states): 62 s on 4 vCPUs (AMD EPYC)."]}}